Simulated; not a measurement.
{"formula": "NaAgF6", "space_group": "R-3", "property": "band gap", "method": {"name": "HSE06, without phonons or spin–orbit coupling, but for the values that name the coupling", "program": "dft", "known_error": "In our one test on a compound with trivalent Cu, Ag or Au, the mixed-valent AgO, HSE06's gap was a few tenths of an eV narrower than the measured one, though it often overstates other metals' gaps between d levels."}, "notes": ["If this gap lies between the filled and the empty d levels of Ag, excitations within that shell can absorb light far below it.", "Coordinates of k are in the reciprocal axes of the conventional cell."], "structure": {"cell": {"a": 5.122, "c": 14.635}, "sites": [["Na", "3a", 0, 0, 0], ["Ag", "3b", 0, 0, 0.5], ["F", "18f", 0.0231, 0.3787, 0.0913]], "relaxed_in": "r²SCAN", "starting_structure": "a calculated one from the Alexandria database"}, "values": {"band_gap_eV": 3.68, "gap_type": "direct", "valence_top_at": "zone-boundary point k = (0.5, 0, 0.5)", "conduction_bottom_at": "zone-boundary point k = (0.5, 0, 0.5)", "least_direct_gap_eV": 3.68, "band_gap_with_spin_orbit_eV": 3.68}, "ground_state": {"method": "r²SCAN", "program": "dft", "energy_above_hull_meV_per_atom": 0, "band_gap_eV": 2.08, "magnetic_order": "none"}, "notes_on_the_results": {"notes": ["The conduction bands are as low at the zone-boundary point k = (0, 0.5, 1), to within 0.01 eV.", "Spin–orbit coupling doesn't change the gap in r²SCAN on this structure, and so is taken not to change HSE06's.", "In hindsight, the test on AgO probably shows no error of HSE06's."]}, "run_times": {"this_property": ["HSE06 single point with band energies (8 atoms, 98 k-points, bands at 3 k-points): 19 s on 16 vCPUs (Intel Xeon).", "r²SCAN+SOC single point with band energies (8 atoms, 98 k-points, with a search for the band edges over many further k-points): 6 s on 16 vCPUs (Intel Xeon).", "Together these used 6.7 vCPU-minutes.", "Of these, the runs added for a study of the band edges with spin–orbit coupling (methods run: r²SCAN+SOC) used 96 vCPU-seconds.", "A calculation may also rest on runs that weren't added for it."]}}